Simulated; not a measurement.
{"what": "the Al 2p, O 1s and C 1s XPS lines at a defect", "defect": "Al in place of Ti", "place": "in the electrode's outer plane at interface 1", "stack": "monoclinic HfO₂(001) between Ti₃AlC(001) electrodes", "series": ["XPS lines: The electrode's outermost Ti site at interface 1, in a stack of monoclinic HfO₂(001) between Ti₃AlC(001) electrodes, by what takes it"], "model": "The clean cell has 276 atoms and an area of 132 Å², with sides of 11.5 and 11.6 Å. It repeats the electrode and the oxide with no vacuum, so it's a shorted capacitor with two interfaces, whose outer planes of metal are 18.8 Å apart. The electrode is 5 atomic planes of cubic antiperovskite Ti₃AlC(001), ending in its planes of Ti and Al, as a stand-in for TiAlC. It's strained by −1.7% and −3.0% in the plane, to fit the oxide, which has r²SCAN's lattice. The oxide has its exact formula, with no further oxygen for the electrode. From interface 1 to 2, its planes of 10 cations have 10, 20, 20, 20, 20, 20 and 10 O atoms before, between and after them. The learned potential PET-MAD annealed its faces from 2200 K, with springs that kept the electrode whole and the layers from mixing. r²SCAN took the lowest of 2 such stacks, tried 14 local disturbances on it (none of the last round lowered it by over 0.06 eV), and relaxed its atoms and period. It is one model, and a real interface has many structures.", "method": "XPS binding energies by ΔSCF in VASP 6.6.1, with plane waves to 420 eV and PAW potentials, in the meta-GGA r²SCAN, the meta-GGA LAK and the GGA PBEsol, each self-consistent. A binding energy is the total energy with one core electron taken from one atom, less the ground state's, with the atoms held. The valence electrons relax about the hole. The hole is spherical and has no spin, and the other core electrons are frozen, so there are no multiplets, spin–orbit splittings, satellites or widths. The structures were relaxed beforehand in our DFT code's r²SCAN. The runs have the one k-point (¼, ¼, 0), 0.2 eV of Gaussian smearing and no spin. The electron goes to the Fermi level, so the cell stays neutral. The hole's periodic images are removed by this study's own model of a Gaussian charge between grounded plates, with the oxide's calculated optical permittivity. The metal's electrons screen the hole, partly on its own atom, whose gain is counted in the bands within about 1 eV of the Fermi level. Holes are made only in the metal and within about 5.5 Å of it, since in so small a cell a further one and its images can pull the oxide's conduction band down to the Fermi level. The defect has the lowest form that a search found near its site, from starts that were built by rule or proposed by learned potentials. It's named as it was built, and its bonds show what it became. Only a few of the added and near atoms have a hole. Most near ones were picked for a bond to an added atom or for the largest change of their potential in our DFT code, so they aren't typical. The Fermi level sets its charge. Its own images are removed by that model too, with the static permittivity and a charge that is fitted to the far atoms' levels. The PAW files are Al_GW, C, Hf_sv_GW, O and Ti_sv. Where mixing didn't settle, a run went on by direct minimisation, and any error from FEXCP is that first try's.", "known_errors": "Against measurements, this study's HSE06 values (r²SCAN's at metals) were off on average by 0.32 eV (28.4%) in 55 shifts of atoms at interfaces or defects (with the right sign in 50 of the 51 of 0.3 eV or more), 0.33 eV (12.1%) in 16 shifts between layers (with the right sign in 16 of the 16 of 0.3 eV or more) and 0.42 eV (42% of a typical shift of 1 eV) in 38 lines counted from another element's or from a metal's Fermi level. Our marks are 25% with nine right signs in ten for each of the first two groups, and 0.5 eV for the third. By those, the first misses. Without GeO₂'s values, whose miss led us to change Ge's PAW file, the first group was 0.29 eV (26.6%) off, and the first misses. 49 more measured values have no calculated one. A measured peak's assignment to a bonding is itself often inferred, and some were measured on another shell, as Ga's and Ge's 3d. Of the shifts in the first two groups, O's 12 were 0.50 eV (32.1%) off. As a test of the frozen core, HSE06's shifts between gas molecules were set against all-electron ΔSCF in PySCF: Al 2p was, on average over 2 shifts, 0.15 eV (12%) off; O 1s was, on average over 15 shifts, 0.02 eV (1%) off; C 1s was, on average over 6 shifts, 0.09 eV (2%) off, mostly too large. The oxide's binding energies include this model's interface dipole, and are probably too high: against 18 measurements, such stacks' barriers for electrons in our DFT code's HSE06 were 0.8 eV off on average (25%) with oxidised interfaces and 1.3 eV (42%) with stoichiometric ones, mostly too low. In r²SCAN, in two stacks on Ru, a 4 × 4 mesh of k-points lowered the metal's line by 0.12 to 0.13 eV, which can be most of a metal atom's shift, and six of the oxide's by up to 0.06 eV (6% of a shift of 1 eV). In four stacks, twice the area moved eight of the oxide's lines by −0.07 to +0.12 eV. It raised most those whose hole draws part of an electron into the oxide, as happens where the barrier is low. ", "notes": ["With spin, our DFT code's r²SCAN gives some of the clean stack's atoms moments of up to 0.7 μB, which these runs lack."], "conventions": "A shift is positive where the binding energy is higher, and counts from a layer's mean line in the clean stack: Al 2p and C 1s from that of the electrode and O 1s from that of the monoclinic HfO₂(001). A mean line is that of the layer's regular inner atoms, with their mean initial state and the mean screening of up to three of them. In the oxide they are those 3 to 5.5 Å from the metal, which screens them more than it would a thick film, and so unevenly that this zero is uncertain by a few tenths of an eV. A shift's initial-state part is that of the core's Kohn–Sham level in the ground state, and its final-state part is the rest, which comes from how the hole is screened. Each binding energy is calculated as a difference from the same line in a gas, and put on an absolute scale by the measured Al 2p at 79.33 eV in Al(C₅H₇O₂)₃ (as given in Schaaf, Lawrence Berkeley Laboratory preprint LBL-4176, 1975, on an old scale that is probably about 0.2 eV low), O 1s at 539.9 eV in H₂O (as given in Huang, J. Chem. Theory Comput., 20, 7990, 2024) and C 1s at 290.91 eV in CH₄ (as given in Huang, J. Chem. Theory Comput., 20, 7990, 2024). A shift uses no measured value. Bader charges are our DFT code's, in r²SCAN, without the hole. Atoms keep their numbers in the clean stack. A depth counts from the plane that divides two layers, which an interface's own atoms can lie on either side of. Added atoms follow the last. A change is an atom's binding energy with the defect, less its own in the clean stack. Places in Å count from the defect's centre, with z across the layers.", "mean_lines_of_the_clean_stack": [{"line": "Al 2p", "layer": "electrode", "inner_atoms": 8, "of_which_a_hole_counts_in_the_mean": 1, "shift_eV": "the zero", "Al 2p binding energy from the Fermi level, eV": {"r²SCAN": 72.07, "LAK": 72.11, "PBEsol": 72.38}, "standard_deviation_of_their_initial_state_shifts_in_PBEsol_eV": 0.1}, {"line": "C 1s", "layer": "electrode", "inner_atoms": 16, "of_which_a_hole_counts_in_the_mean": 1, "shift_eV": "the zero", "C 1s binding energy from the Fermi level, eV": {"r²SCAN": 281.98, "LAK": 282.0, "PBEsol": 282.34}, "standard_deviation_of_their_initial_state_shifts_in_PBEsol_eV": 0.04}, {"line": "O 1s", "layer": "monoclinic HfO₂(001)", "inner_atoms": 40, "of_which_a_hole_counts_in_the_mean": 3, "shift_eV": "the zero", "O 1s binding energy from the Fermi level, eV": {"r²SCAN": 531.75, "LAK": 531.73, "PBEsol": 531.76}, "standard_deviation_of_their_initial_state_shifts_in_PBEsol_eV": 0.21, "part of the line that is screening by the other layers, in the continuum model, eV": -0.27}], "the_same_atoms_in_the_clean_stack": [{"atom": "Al93", "place": "in the electrode's outer plane at interface 1", "bonds_angstrom": {"Ti95": 2.648, "Ti86": 2.701, "Ti92": 2.733, "Ti81": 2.766, "Ti67": 2.775, "Ti57": 2.803, "Ti75": 2.828, "Ti78": 2.84}, "bader_charge": -1.22, "Al 2p shift, eV": {"r²SCAN": -0.51, "LAK": -0.55, "PBEsol": -0.43}, "parts_of_PBEsol's_shift_eV": {"initial_state": -0.3, "final_state": -0.13}, "Al 2p binding energy from the Fermi level, eV": {"r²SCAN": 71.56, "LAK": 71.56, "PBEsol": 71.95}}, {"atom": "O105", "place": "2.0 Å into the monoclinic HfO₂(001) from the electrode's outer plane at interface 1", "bonds_angstrom": {"Ti95": 1.96, "Hf115": 2.004, "Hf109": 2.089}, "bond_angles_degrees": [106, 112, 131], "bader_charge": -1.39, "O 1s shift, eV": {"r²SCAN": -0.73, "LAK": -0.79, "PBEsol": -0.66}, "parts_of_PBEsol's_shift_eV": {"initial_state": -0.22, "final_state": -0.44}, "O 1s binding energy from the Fermi level, eV": {"r²SCAN": 531.02, "LAK": 530.94, "PBEsol": 531.1}, "its_gain_of_electrons_with_the_hole_in_r²SCAN": -0.01}, {"atom": "C80", "place": "2.1 Å into the electrode from the electrode's outer plane at interface 1", "bonds_angstrom": {"Ti67": 2.022, "Ti79": 2.023, "Ti59": 2.046, "Ti78": 2.054, "Ti55": 2.109, "Ti95": 2.14}, "bader_charge": -2.3, "C 1s shift, eV": {"r²SCAN": -0.03, "LAK": -0.03, "PBEsol": -0.02}, "parts_of_PBEsol's_shift_eV": {"initial_state": -0.02, "final_state": 0.0}, "C 1s binding energy from the Fermi level, eV": {"r²SCAN": 281.96, "LAK": 281.97, "PBEsol": 282.32}}], "with_the_defect": [{"place": "in the electrode's outer plane at interface 1", "new_bonds_angstrom": {"C80–Al277": 2.07, "Al93–Al277": 2.74, "Al94–Al277": 2.78, "O105–Al277": 1.82}, "atoms_with_a_hole": [{"atom": "Al277", "which": "added", "place": "in the electrode's outer plane at interface 1", "bonds_angstrom": {"O105": 1.816, "C80": 2.066, "Al93": 2.738, "Al94": 2.782}, "bader_charge": 1.52, "Al 2p shift, eV": {"r²SCAN": 1.28, "LAK": 1.24, "PBEsol": 1.12}, "parts_of_PBEsol's_shift_eV": {"initial_state": 0.99, "final_state": 0.13}, "Al 2p binding energy from the Fermi level, eV": {"r²SCAN": 73.35, "LAK": 73.35, "PBEsol": 73.5}}, {"atom": "Al93", "which": "bonded to the added Al", "place": "in the electrode's outer plane at interface 1", "bonds_angstrom": {"Ti86": 2.723, "Al277": 2.738, "Ti67": 2.756, "Ti92": 2.762, "Ti81": 2.827, "Ti78": 2.857, "Ti57": 2.875, "Ti75": 2.897, "Hf114": 3.349}, "bader_charge": -1.16, "Al 2p shift, eV": {"r²SCAN": -0.32, "LAK": -0.36, "PBEsol": -0.25}, "parts_of_PBEsol's_shift_eV": {"initial_state": -0.13, "final_state": -0.12}, "Al 2p binding energy from the Fermi level, eV": {"r²SCAN": 71.75, "LAK": 71.75, "PBEsol": 72.13}, "change_eV": {"r²SCAN": 0.19, "LAK": 0.19, "PBEsol": 0.19}, "parts_of_PBEsol's_change_eV": {"initial_state": 0.17, "final_state": 0.02}}, {"atom": "O105", "which": "bonded to the added Al", "place": "1.8 Å into the monoclinic HfO₂(001) from the electrode's outer plane at interface 1", "bonds_angstrom": {"Al277": 1.816, "Hf115": 2.058, "Hf109": 2.098}, "bond_angles_degrees": [110, 115, 125], "bader_charge": -1.54, "O 1s shift, eV": {"r²SCAN": -0.65, "LAK": -0.73, "PBEsol": -0.56}, "parts_of_PBEsol's_shift_eV": {"initial_state": -0.28, "final_state": -0.28}, "O 1s binding energy from the Fermi level, eV": {"r²SCAN": 531.09, "LAK": 531.0, "PBEsol": 531.2}, "its_gain_of_electrons_with_the_hole_in_r²SCAN": -0.01, "change_eV": {"r²SCAN": 0.07, "LAK": 0.06, "PBEsol": 0.1}, "parts_of_PBEsol's_change_eV": {"initial_state": -0.06, "final_state": 0.16}}, {"atom": "C80", "which": "bonded to the added Al", "place": "2.1 Å into the electrode from the electrode's outer plane at interface 1", "bonds_angstrom": {"Ti79": 2.018, "Ti67": 2.026, "Ti78": 2.04, "Ti59": 2.046, "Al277": 2.066, "Ti55": 2.086}, "bader_charge": -2.53, "C 1s shift, eV": {"r²SCAN": 0.04, "LAK": 0.04, "PBEsol": 0.03}, "parts_of_PBEsol's_shift_eV": {"initial_state": 0.04, "final_state": -0.01}, "C 1s binding energy from the Fermi level, eV": {"r²SCAN": 282.02, "LAK": 282.04, "PBEsol": 282.37}, "change_eV": {"r²SCAN": 0.07, "LAK": 0.07, "PBEsol": 0.05}, "parts_of_PBEsol's_change_eV": {"initial_state": 0.06, "final_state": -0.01}}], "near_atoms_angstrom": {"Al277": [0.0, 0.0, 0.0], "O105": [0.07, -0.15, 1.81], "C80": [-0.11, -0.05, -2.06], "Al93": [-0.13, 2.73, -0.05], "Ti79": [1.25, -1.54, -1.95], "Al94": [2.77, 0.08, -0.22], "Ti59": [-1.59, -1.45, -1.79], "Al87": [-2.83, 0.15, 0.32], "Ti67": [-1.57, 1.36, -1.96], "Ti78": [1.3, 1.42, -2.14], "Al96": [-0.18, -2.98, 0.0], "Hf109": [2.01, -0.24, 2.61], "Hf115": [-1.21, -1.27, 2.96], "O100": [-1.01, -2.89, 1.68], "Ti86": [2.59, 2.76, 0.04], "Ti90": [2.87, -2.66, 0.18], "O103": [2.73, -2.05, 2.19]}, "PBEsol's initial-state changes of the near atoms' lines, with no hole, eV": {"O105 1s": -0.06, "C80 1s": 0.06, "Al93 2p": 0.17, "Ti79 2p": -0.08, "Al94 2p": -0.01, "Ti59 2p": -0.1, "Al87 2p": 0.01, "Ti67 2p": 0.01, "Ti78 2p": 0.01, "Al96 2p": -0.03, "Hf109 4f": 0.02, "Hf115 4f": 0.05, "O100 1s": 0.04, "Ti86 2p": -0.03, "Ti90 2p": -0.05, "O103 1s": -0.04}}], "agreement_of_the_functionals_on_the_changes": {"margin": 0.1, "all methods": {"on_each_atom's_sign": {"agree": 1, "disagree": 0, "too_close_to_tell": 2}, "on_each_pair's_order": {"agree": 1, "disagree": 0, "too_close_to_tell": 2}}, "LAK against r²SCAN": {"on_each_atom's_sign": {"agree": 1, "disagree": 0, "too_close_to_tell": 2}, "on_each_pair's_order": {"agree": 2, "disagree": 0, "too_close_to_tell": 1}, "mean_difference": -0.00333, "mean_absolute_difference_as_percent_of_the_mean_size": 3.0, "mean_absolute_difference_in_changes_between_atoms_as_percent_of_their_mean_size": null}, "PBEsol against r²SCAN": {"on_each_atom's_sign": {"agree": 1, "disagree": 0, "too_close_to_tell": 2}, "on_each_pair's_order": {"agree": 1, "disagree": 0, "too_close_to_tell": 2}, "mean_difference": 0.00333, "mean_absolute_difference_as_percent_of_the_mean_size": 15.2, "mean_absolute_difference_in_changes_between_atoms_as_percent_of_their_mean_size": null}}, "median minutes for one hole on 32 CPUs, with each functional starting from the last one's orbitals": {"PBEsol": 25.2, "r²SCAN": 12.4, "LAK": 15.3}, "run_times": ["single points of the ground state in VASP, in PBEsol, then r²SCAN, then LAK, 2 runs (276 atoms): 4,278 to 5,705 s each on 32 vCPUs (AMD EPYC, Intel Xeon).", "single points with a core hole in VASP, in PBEsol, then r²SCAN, then LAK, 12 runs (276 atoms): 2,118 to 6,554 s each on 32 vCPUs (AMD EPYC, Intel Xeon)."]}